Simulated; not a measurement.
{"formula": "Ca2PtGa3", "space_group": "P6_3/mmc", "property": "plasma frequency and Fermi velocity", "method": {"name": "r²SCAN", "program": "The DFT code and BoltzTraP2 26.3.1", "known_error": "In our tests on 28 metals, its plasma frequencies missed the measured ones by 13% in the median and were mostly too high, most of all in the magnets Fe and FeSn, at 1.7 and 2.6 times the measured."}, "notes": ["BoltzTraP2 interpolated the bands from 488 irreducible k-points. The sums over the Fermi surface are at 300 K, without spin–orbit coupling. The plasma frequency is Drude's, unscreened. All electrons are taken to have one mean free path λ, which isn't calculated. Correlations that make electrons heavier are left out."], "caution": "The crystal's structure or ground state is in some doubt; see the notes after the results.", "values": {"plasma_frequency_eV": 3.52, "rms_fermi_velocity_1e5_m_per_s": 5.12, "resistivity_times_mean_free_path_1e-16_ohm_m2": 22.9, "lowest_plasma_frequency_eV": 2.7, "highest_plasma_frequency_eV": 3.87, "resistivity_times_mean_free_path_along_best_axis_1e-16_ohm_m2": 20.5, "resistivity_times_mean_free_path_along_worst_axis_1e-16_ohm_m2": 29.6}, "structure": {"cell": {"a": 5.533, "c": 8.656}, "sites": [["Ca", "4f", "1/3", "2/3", 0.056], ["Pt", "2a", 0, 0, 0], ["Ga", "6h", 0.8347, 0.6694, 0.25]], "relaxed_in": "r²SCAN", "starting_structure": "a calculated one from the Alexandria database"}, "ground_state": {"method": "r²SCAN", "program": "dft", "energy_above_hull_meV_per_atom": 16, "magnetic_order": "none"}, "notes_on_the_results": {"notes": ["The plasma frequency is 3.87 eV in the ab plane and 2.70 along c, with a root mean square of 3.52. On their own k-mesh, these sums have 0.35 states per eV and atom at the Fermi level.", "The resistivity times λ is 20.5 × 10⁻¹⁶ Ω m² in the ab plane and 29.6 along c, with a harmonic mean of 22.9.", "The remaining notes are on the crystal's structure and ground state.", "Another structure of this formula, one from Alexandria in space group Cm, lies 13 meV per atom below the crystal."]}, "run_times": {"this_property": ["r²SCAN single point with band energies (12 atoms, 245 k-points, bands at 48 k-points): 19 s on 4 vCPUs (AMD EPYC).", "r²SCAN single point with band energies, 6 runs (12 atoms, 245 k-points): from 11 s (bands at 198 k-points) to 32 s (bands at 320 k-points) on 16 vCPUs (AMD EPYC), summing to 2.1 min.", "BoltzTraP2, band interpolation and Boltzmann transport, 4 runs (12 atoms, 6 bands): from 4 s (48 irreducible k-points) to 7 s (488 irreducible k-points) on 4 vCPUs (Intel Xeon), summing to 21 s.", "Together these used 36 vCPU-minutes."]}}